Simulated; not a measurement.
{"title": "Diffusion of K through Ti₂N, by Ti vacancies", "series": ["Guests in Ti₂N, on the Ti site", "K in conducting nitrides, on a metal's site"], "method": "Plane-wave PAW DFT in our DFT code, in a neutral periodic cell of the ideal crystal, of fixed size, at 0 K, with no zero-point energy or spin–orbit coupling. The learned potential PET-MAD-S 1.6 proposed starting structures, and gives none of the values. r²SCAN relaxed them with quicker settings: a 2×2×2 k-mesh, a smearing of 0.2 eV, coarser grids, larger cores for a host's late metals, and plane waves that fade out around 390 eV. r²SCAN's energies are single points at those structures, on a 6×6×6 mesh (interpolated from a coarser one) with that cutoff at 510 eV and a search for lower electronic and magnetic states, and are extrapolated from a smearing of 0.1 eV to none. PBEsol, RPBE and optB86b-vdW gave single points on the coarse mesh, with spin only where r²SCAN has moments and with those structures stretched to each one's own lattice, and take r²SCAN's correction for the mesh.", "search": "The potential found 24 forms and tried 104 paths between them. r²SCAN then made 22 relaxations, screened the saddles that could matter by single points, and made 16 climbing-image elastic bands, from bent starts. No saddle's vibrations were calculated. The search allows one vacancy, within 5.2 Å of the guest, and at most one host atom on a wrong site, so it leaves out clusters of vacancies. This is diffusion through the perfect lattice, while in a real film grain boundaries are often much faster.", "definitions": "The migration barrier is the highest saddle of the lowest path found on which the guest can travel without end, over the defect's lowest form. The pair has to travel as a whole, so the vacancy must also get round the guest, or leave it and come back. A binding energy is positive where the two attract. The activation energies are the highest saddle over the lone guest on its site, with and without the cost of making the vacancy, and hold at low temperature while few guests are paired. But where a vacancy costs less than the binding energy, most guests on these sites are paired in equilibrium, so the one with equilibrium vacancies counts from the pair, and equals the migration barrier. Clusters aren't allowed for. A guest that prefers another sort of site has to pay that difference too. A removed host atom goes to a reservoir at either of two limits. Each is where the host meets that pure element (hexagonal close-packed Ti; N₂ gas) or, if that comes first, where the other element's vacancies cost nothing. Each method has its own limits, which are named as in r²SCAN. These are outer bounds, which ignore antisites, the host's other compounds and any that the guest would form. A relaxation volume is by how much the defect would swell the crystal at a fixed shape (which the bulk modulus also assumes), and directions are on the conventional cell's three axes.", "known_errors": "Against measurements, the main method's activation energies with equilibrium vacancies, taken at a pure element's chemical potential or midway between the two and not at these records' narrower limits, were 51% off on average (2.25 eV, and at worst 101% too high, for Mo in MoSi₂) for 10 cases in TiC, ZrC, NbC, NiAl, MoSi₂, TiSi₂, CoSi₂ and TiN, and 9 were too high. That misses our mark for the values. The other functionals erred alike. The cell's size and the search's limits explain a part. The rest, which wasn't tested, is probably that real samples are off stoichiometry, and diffuse by clusters of defects or along boundaries. So diffusion in a real film may be many decades faster. The barrier wasn't checked apart from the other terms. In tests, a final mesh 1.6 times as dense moved 9 barriers by 0.01 eV on average (0.4% of their size, and 0.03 eV at most), and 21 vacancies' formation energies by 0.03 eV on average (1.4% of their size, and 0.13 eV at most). Cells of twice the size moved 14 barriers by 0.09 eV on average (3.0% of their size, and 0.39 eV at most), and 12 vacancies' formation energies by 0.07 eV on average (2.3% of their size, and 0.29 eV at most). VASP in our DFT code's place moved 7 barriers by 0.01 eV on average (0.3% of their size, and 0.02 eV at most), and 4 vacancies' formation energies by 0.01 eV on average (0.3% of their size, and 0.02 eV at most). The search can miss a lower path or form. Of 53 routes that a test searched again, twice as hard and with other potentials, 4 ended with a saddle or a resting form over 0.1 eV lower, and 2 with one that much higher, by up to 23% of the barrier. Binding energies are less sure in proportion. The denser mesh moved 7 of them by 0.03 eV on average (9% of their size, and 0.06 eV at most), and the larger cells moved 10 by 0.04 eV (10%, and 0.14 eV at most).", "doubts": ["Some of these results are doubtful; see the notes after them."], "host": {"name": "Ti₂N", "structure": "anti-rutile", "space_group": "P4_2/mnm (136)", "r²SCAN lattice constants, Å": [4.935, 4.935, 3.023], "r²SCAN bulk modulus, GPa": 217, "supercell": "96 sites, at least 11.57 Å from their images", "formation energy, eV per atom": {"r²SCAN": -1.47, "PBEsol": -1.47, "RPBE": -1.18, "optB86b-vdW": -1.45}, "r²SCAN chemical potentials, in eV from the pure elements'": {"Ti-rich": {"Ti": 0.0, "N": -4.4}, "N-rich": {"Ti": -2.2, "N": 0.0}}}, "values": {"migration barrier, eV": {"r²SCAN": 3.04, "PBEsol": 3.16, "RPBE": 2.92, "optB86b-vdW": 3.05}, "vacancy's formation energy, eV": {"against pure Ti": {"r²SCAN": 3.86, "PBEsol": 4.1, "RPBE": 3.46, "optB86b-vdW": 3.94}, "Ti-rich": {"r²SCAN": 3.86, "PBEsol": 4.1, "RPBE": 3.46, "optB86b-vdW": 3.94}, "N-rich": {"r²SCAN": 1.66, "PBEsol": 1.89, "RPBE": 1.69, "optB86b-vdW": 1.76}}, "activation energy with equilibrium vacancies, eV": {"Ti-rich": {"r²SCAN": 5.47, "PBEsol": 5.64, "RPBE": 5.01, "optB86b-vdW": 5.41}, "N-rich": {"r²SCAN": 3.27, "PBEsol": 3.43, "RPBE": 3.23, "optB86b-vdW": 3.24}}, "binding energy of the lowest pair, eV": {"r²SCAN": 1.43, "PBEsol": 1.62, "RPBE": 1.38, "optB86b-vdW": 1.58}, "activation energy at a fixed concentration of vacancies, eV": {"r²SCAN": 1.61, "PBEsol": 1.54, "RPBE": 1.54, "optB86b-vdW": 1.47}, "r²SCAN binding energy of a pair 4.94 Å apart, partly with the quicker settings, eV": 0.1, "the path's highest hop that moves the guest": {"in which": "an atom of Ti moves 2.82 Å and the guest moves 1.81 Å", "its top over the lowest pair, eV": {"r²SCAN": 3.04, "PBEsol": 3.16, "RPBE": 2.92, "optB86b-vdW": 3.05}}, "directions": "That barrier is for travel along [0 0 1] or any equivalent. A vacancy that goes further than 5.2 Å from the guest wasn't tried, and might open more directions at that barrier.", "migration barrier in all three dimensions (an upper bound), eV": {"r²SCAN": 3.61, "PBEsol": 3.59, "RPBE": 3.43, "optB86b-vdW": 3.47}, "agreement": "r²SCAN, PBEsol, RPBE and optB86b-vdW put the migration barrier from 2.92 to 3.16 eV, a spread of 8% of r²SCAN's value."}, "rates": {"about": "Each is log₁₀ of a rate in s⁻¹, as ν exp(−E/kT) with that functional's energy. ν is 5.3 THz, the frequency in a sine-shaped well of the limiting hop's r²SCAN height, length and mass. That leaves out the entropy and the number of equivalent hops, which can add two or more decades, and an error of 0.1 eV is 0.75 decades at 400 °C.", "one pair's passages over the highest saddle": {"100 °C": {"r²SCAN": -28.3, "PBEsol": -30.0, "RPBE": -26.8, "optB86b-vdW": -28.5}, "400 °C": {"r²SCAN": -10.0, "PBEsol": -10.9, "RPBE": -9.2, "optB86b-vdW": -10.1}, "800 °C": {"r²SCAN": -1.6, "PBEsol": -2.1, "RPBE": -1.0, "optB86b-vdW": -1.6}}}, "the lowest form, in r²SCAN": {"form": "The guest lies off the sites, 1.12 Å from the nearest. Empty or shared sites: Ti (1.1 Å from the guest), N (1.5 Å from the guest), Ti (1.8 Å from the guest). An atom of N (3.7 Å from the guest) lies off the sites, 1.93 Å from an atom of Ti.", "guest's nearest atoms' distances, Å": {"N": [2.59, 2.9, 3.01, 3.24], "Ti": [2.75, 2.85, 2.89, 2.97, 3.05, 3.29, 3.3]}, "guest's moment, μB": 0.0, "relaxation volume, Å³": 6.0, "atoms around the guest (x y z from it, Å)": "N 2.03 1.15 -1.13; Ti -1.61 -0.40 2.20; Ti 1.07 0.06 -2.65; Ti 0.50 -2.62 -1.12; N -0.40 -1.37 -2.53; Ti 0.63 2.68 -1.13; N 1.99 1.11 1.97; Ti -2.05 2.22 0.46; N -2.86 1.11 -1.04; Ti 0.44 -2.60 1.96; Ti 0.56 2.57 1.98; Ti -2.11 -2.75 0.50"}, "the highest saddle, in r²SCAN": {"on a hop in which": "an atom of Ti moves 2.82 Å and the guest moves 1.81 Å", "guest's nearest atoms' distances, Å": {"N": [2.33, 2.4, 2.51, 2.94], "Ti": [2.69, 2.72, 2.91, 2.95, 2.96, 3.01]}, "guest's moment, μB": 0.0, "relaxation volume, Å³": 7.6, "atoms around the guest (x y z from it, Å)": "N 1.80 0.49 -1.39; N -0.99 -2.17 0.28; N 1.65 0.45 1.83; Ti 0.23 1.93 1.86; Ti -2.06 -1.26 -1.26; Ti -2.49 1.47 0.32; N -0.93 2.77 0.32; Ti -2.00 -1.19 1.82; Ti 0.70 -0.62 -2.81; Ti 2.66 1.39 0.24; Ti 0.69 3.08 -0.76; Ti 0.11 -3.10 -1.21; Ti 0.61 -0.58 3.33"}, "path": {"about": "Energies here are r²SCAN's with the quicker settings, over form A, which is the lowest with the final ones. These hops can be repeated without end, and each round advances the guest by 3.02 Å along [0 0 1] on average.", "forms": {"A": {"energy, eV": 0.0, "form": "The guest lies off the sites, 1.12 Å from the nearest. Empty or shared sites: Ti (1.1 Å from the guest), N (1.5 Å from the guest), Ti (1.8 Å from the guest). An atom of N (3.7 Å from the guest) lies off the sites, 1.93 Å from an atom of Ti."}, "B": {"energy, eV": 0.11, "form": "The guest lies off the sites, 1.33 Å from the nearest. Empty sites: Ti (1.3 Å from the guest), Ti (1.8 Å from the guest)."}, "C": {"energy, eV": 1.54, "form": "The guest is on a site of Ti, 0.1 Å from its centre. Empty site: Ti (5.0 Å from the guest)."}, "D": {"energy, eV": 0.95, "form": "The guest is on a site of Ti, 0.2 Å from its centre. Empty site: Ti (3.9 Å from the guest)."}}, "hops": [{"from": "A", "to": "B", "in which": "an atom of N moves 2.01 Å", "top, eV": 0.72}, {"from": "B", "to": "C", "in which": "an atom of Ti moves 2.82 Å and the guest moves 1.81 Å", "top, eV": 3.03}, {"from": "C", "to": "B", "in which": "an atom of Ti moves 2.82 Å and the guest moves 1.81 Å", "top, eV": 3.03}, {"from": "B", "to": "D", "in which": "an atom of Ti moves 2.79 Å and the guest moves 1.26 Å", "top, eV": 2.62}, {"from": "D", "to": "B", "in which": "an atom of Ti moves 2.79 Å and the guest moves 1.26 Å", "top, eV": 2.62}, {"from": "B", "to": "A", "in which": "an atom of N moves 2.01 Å", "top, eV": 0.72}]}, "notes_on_the_results": {"doubts": ["The host's atoms are arranged otherwise in the lowest pair than round the lone vacancy. The other methods take r²SCAN's choice for each, which may itself make their binding energies differ."]}, "run_times": ["r²SCAN relaxation of the perfect supercell, in our DFT code (96 atoms): 59 s on 16 vCPUs (AMD EPYC).", "r²SCAN single points at the full cutoff, on the fine mesh with a search for lower electronic states, and on the coarse mesh, in our DFT code, 2 runs (95 to 96 atoms): 547 to 1,086 s each on 16 vCPUs (AMD EPYC, Intel Xeon).", "single points in PBEsol, RPBE, optB86b-vdW, in our DFT code, 2 runs (95 to 96 atoms): 85 to 91 s each on 8 vCPUs (AMD EPYC).", "relaxations of a reference crystal or molecule in each functional, in our DFT code, 8 runs (2 to 6 atoms): 7 to 43 s each on 8 vCPUs (AMD EPYC).", "a search for forms and paths with the learned potential PET-MAD-S 1.6, which only proposes structures (95 atoms): 1,200 s on 8 vCPUs (Intel Xeon).", "a stretch of the search for the lowest path, which is many r²SCAN relaxations and elastic bands, in our DFT code (95 atoms): 269 s on one H100.", "r²SCAN single points at the full cutoff, on the fine mesh with a search for lower electronic states, and on the coarse mesh, in our DFT code, 6 runs (95 to 96 atoms): 29 to 58 s each on one H100.", "single points in PBEsol, RPBE, optB86b-vdW, in our DFT code, 2 runs (95 to 96 atoms): 9 to 57 s each on one H100.", "a search for single sites' forms with the learned potential PET-MAD-S 1.6, which only proposes structures, 2 runs (95 to 96 atoms): 80 to 418 s each on 4 vCPUs (AMD EPYC).", "r²SCAN relaxations of one site, in our DFT code, 2 runs (95 to 96 atoms): 64 to 261 s each on 8 vCPUs (AMD EPYC, AMD EPYC 9755)."]}